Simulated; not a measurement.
{"formula": "FeSO3", "space_group": "R-3", "property": "orbital make-up of the electronic states", "method": {"name": "r²SCAN+U (U = 2.5 eV on Fe), with Löwdin's projections of the states", "program": "our DFT code", "known_error": "In our tests on eleven compounds of Cr to Ni, VASP's U, which acts on other orbitals than our DFT code's, gave the d states 1 to 9 points more of the valence edge, in one made the lowest empty state another band's, and moved the d states' centre up by up to 0.4 eV and the anion's p down by up to 0.6 in the five where those were compared, while another choice of orbitals often changes a share by 10 to 60% of itself."}, "notes": ["Our DFT code projects the states on free atoms' orbitals, made orthogonal by Löwdin's method, and our own script averages over energy, so counts and shares are approximate.", "A shell's centre is the mean energy of the middle 80% of its filled states, over all its element's atoms, and its marks are the means around their 10% and 90% points. Its count includes its share of the bonds, so a formally empty shell has one too.", "What a shell has below the lowest energy that is counted, as in the 2s bands of N, O and F, is left out, so its count can be short.", "Energies are from the valence-band top, and states are counted down to −12 eV. A shell may have gaps between its marks, so its centre is a mean and needn't be a level. Weight in a distant band can pull a mark far out, and the centre too.", "The U lowers the filled states of the shell that it acts on and raises the empty ones, so these figures depend on its size.", "The shares of the highest filled and the lowest empty state are means over any states that are degenerate with them. Those within 0.3 eV can differ, since a flatter band nearby can outweigh that state.", "The rest of the states lies in shells that aren't named, such as most elements' outer s, or in no orbital, as between the atoms. Most metals' empty p shells aren't projected on, so their neighbours' counts and shares take in part of that weight.", "The remaining notes are on the crystal's structure and ground state.", "In our tests on oxides, the gap in r²SCAN with a U missed measured ones by 0.5 eV on average, and was about as often too wide as too narrow.", "r²SCAN+U can choose the wrong magnetic order, or give one to a crystal that really has none."], "caution": "The crystal's structure or ground state is in some doubt; see the notes after the results.", "values": {"filled_shells": {"Fe 3d": {"electrons_per_atom": 6.2, "centre_eV": -3.26, "lower_mark_eV": -6.0, "upper_mark_eV": -0.3}, "S 3p": {"electrons_per_atom": 2.1, "centre_eV": -6.05, "lower_mark_eV": -8.3, "upper_mark_eV": -1.3}, "O 2p": {"electrons_per_atom": 5.0, "centre_eV": -4.59, "lower_mark_eV": -8.6, "upper_mark_eV": -1.6}}, "shares_within_0.3_eV_of_the_valence_band_top_percent": {"Fe 3d": 85, "O 2p": 10, "S 3p": 2, "the rest": 3}, "shares_within_0.3_eV_of_the_conduction_band_bottom_percent": {"Fe 3d": 91, "S 3p": 3, "O 2p": 3, "the rest": 4}, "shares_of_the_highest_filled_state_percent": {"Fe 3d": 75, "O 2p": 18, "S 3p": 4, "the rest": 4}, "shares_of_the_lowest_empty_state_percent": {"Fe 3d": 90, "S 3p": 3, "O 2p": 2, "the rest": 5}}, "structure": {"cell": {"a": 12.799, "c": 7.811}, "sites": [["Fe", "18f", 0.0481, 0.2729, 0.0869], ["S", "18f", 0.0122, 0.1696, 0.6943], ["O", "18f", 0.017, 0.7328, 0.3674], ["O", "18f", 0.0377, 0.856, 0.1201], ["O", "18f", 0.0903, 0.8507, 0.7222]], "relaxed_in": "r²SCAN+U (U = 2.5 eV on Fe)", "starting_structure": "a measured one from the Crystallography Open Database"}, "ground_state": {"method": "r²SCAN+U", "program": "our DFT code", "energy_above_hull_meV_per_atom": 83, "magnetic_order": "antiferromagnetic"}, "notes_on_the_results": {"notes": ["The remaining notes are on the crystal's structure and ground state.", "One compound that might be among its lowest competing phases, Fe₇S₈ (from the Materials Project, space group P3_121, with 45 atoms in its primitive cell), went uncalculated, so the energy above the hull may be too low.", "The electrons with a U may settle in several states, and this is the lowest that a search found in this cell."]}, "run_times": {"this_property": ["Our DFT code, r²SCAN+U single point with density of states (30 atoms, 4×4×4 k-mesh, 9×9×9 k-mesh for the density of states, spin-polarised): 3.1 min on 16 vCPUs (AMD EPYC)."]}}